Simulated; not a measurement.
{"formula": "Tl3Sc3HfSe8", "space_group": "R-3m", "property": "relaxed structure and formation energy", "method": {"name": "r²SCAN+rVV10", "program": "our DFT code"}, "notes": ["A learned potential took the relaxation's first steps, and DFT finished it. No distortion of lower symmetry was looked for, except any that an order of spins or orbitals brings, so the crystal may be unstable against one.", "The values with spin–orbit coupling rest on a further run, with no atom moved. All the others leave it out. In our tests on six compounds, our DFT code and VASP differed by 0.01 eV per atom on average in the coupling's effect on the formation energy.", "The hull is built from a list of measured and predicted phases of these elements, in the same method. Most of those were relaxed by a learned potential and then loosely by DFT, which in a few left the potential's cell as it was.", "In our tests the cohesive energies of 22 transition metals missed by 0.4 eV per atom on average, and a compound carries its elements' errors in proportion.", "Without spin–orbit coupling, which lowers free atoms of Tl, Pb, Bi and Po, the cohesive energy is too high.", "A label such as Se1 counts that element's sites, in the structure's order.", "Our list of phases has no other structure of this formula, so none was compared.", "Without spin–orbit coupling, a narrow gap in r²SCAN+rVV10 of a compound of Sb, Te, Hg or Tl can be too wide as well as too narrow."], "structure": {"cell": {"a": 7.756, "c": 23.201}, "sites": [["Tl", "9d", 0.5, 0, 0.5], ["Sc", "9e", 0.5, 0, 0], ["Hf", "3a", 0, 0, 0], ["Se", "6c", 0, 0, 0.2683], ["Se", "18h", 0.1653, 0.8347, 0.0654]], "relaxed_in": "r²SCAN+rVV10", "before_relaxation": {"source": "a calculated one from the Alexandria database", "space_group": "R-3m", "cell": {"a": 7.825, "c": 23.536}, "sites": [["Tl", "9d", 0.5, 0, 0.5], ["Sc", "9e", 0.5, 0, 0], ["Hf", "3a", 0, 0, 0], ["Se", "6c", 0, 0, 0.2687], ["Se", "18h", 0.1649, 0.8351, 0.0648]]}}, "values": {"formation_energy_eV_per_atom": -1.474, "energy_above_hull_meV_per_atom": 0, "cohesive_energy_eV_per_atom": 4.67, "band_gap_eV": 0.74, "gap_is_direct": true, "least_direct_gap_eV": 0.74, "density_g_per_cm3": 6.42, "volume_Å3_per_atom": 26.86, "magnetic_order": "none", "formation_energy_with_spin_orbit_eV_per_atom": -1.443, "band_gap_with_spin_orbit_eV": 0.66, "least_direct_gap_with_spin_orbit_eV": 0.66, "dimensions_of_bonding": 3, "is_polar": false, "nearest_neighbours_Å": {"Hf–Se": 2.69, "Sc–Se": 2.7, "Tl–Se": 3.24}, "neighbours": {"Tl": "6 Se (4 at 3.24 and 2 at 3.25 Å)", "Sc": "6 Se (2 at 2.70 and 4 at 2.71 Å) [ScSe₆ octahedron]", "Hf": "6 Se at 2.69 Å [HfSe₆ octahedron]", "Se1": "3 Sc at 2.70 Å and 3 Tl at 3.25 Å", "Se2": "1 Hf at 2.69 Å, 2 Sc at 2.71 Å and 2 Tl at 3.24 Å"}, "shortest_distances_of_other_pairs_Å": {"Tl–Tl": 3.88, "Sc–Sc": 3.88, "Sc–Hf": 3.88}, "lowest_mixture_of_other_formulas": [{"formula": "TlScSe2", "space_group": "R-3m", "share_of_atoms": 0.8, "formation_energy_eV_per_atom": -1.457, "structure_is_from": "the Materials Project"}, {"formula": "HfSe2", "space_group": "P-3m1", "share_of_atoms": 0.2, "formation_energy_eV_per_atom": -1.545, "structure_is_from": "the Materials Project"}], "energy_above_that_mixture_meV_per_atom": 0}, "notes_on_the_results": {"notes": ["Through its 6 Se, Tl shares edges with 4 Tl, 4 Sc and 2 Hf, and corners with 6 Sc. Through its 6 Se, Sc shares edges with 4 Tl, 4 Sc and 2 Hf, and corners with 6 Tl. Through its 6 Se, Hf shares edges with 6 Tl and 6 Sc.", "The formation energy is relative to hcp Tl, hcp Sc (ferromagnetic in r²SCAN+rVV10, unlike the real metal; the moments lower that metal by about 40 meV per Sc atom), hcp Hf and trigonal Se.", "The relaxed crystal is itself among the listed phases, one from Alexandria.", "No moments survive from a start with parallel spins.", "The band gap is direct, at the zone-boundary point k = (0, 0, 1.5). Here k is in the reciprocal axes of the conventional cell."], "on_the_method": {"known_error": "On compounds with a large volume per atom in our tests, it missed measured formation enthalpies by 0.06 eV per atom and volumes by 1.7% on average. Its competing phases and elements may have used any of our builds. Put on one zero, their energies agreed within 0.13 meV per atom in nine of ten, but about one magnetic run in fifty ended in another state."}}, "run_times": {"relaxation_and_ground_state": ["The learned potential PET-MAD, first guess at the structure, which DFT may not use (15 atoms): 9 s on 4 vCPUs (AMD EPYC).", "Our DFT code, r²SCAN+rVV10 single point, 2 runs (15 atoms): 20 s (50 k-points) and 22 s (25 k-points, spin-polarised) on 4 vCPUs (Intel Xeon).", "Our DFT code, r²SCAN+rVV10 relaxation (15 atoms, 25 k-points, 6 steps): 26 s on 4 vCPUs (Intel Xeon).", "Our DFT code, r²SCAN+rVV10 relaxation (15 atoms, 100 k-points, 2 steps): 10 s on 16 vCPUs (Intel Xeon).", "Our DFT code, r²SCAN+rVV10 single point with band energies, 2 runs (15 atoms, 4×4×4 k-mesh): 15 s (bands at 22 k-points) and 22 s (bands at 50 k-points) on 16 vCPUs (Intel Xeon).", "Our DFT code, r²SCAN+rVV10+SOC single point with band energies (15 atoms, 50 k-points, bands at 9 k-points): 31 s on 16 vCPUs (Intel Xeon).", "Together these used 26 vCPU-minutes."]}}